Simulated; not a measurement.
{"fragment": "AlH(CH3)2", "formula": "AlC2H7", "covered_by": "CH2CHCH2*, 3 in the cell, or 3.2 a nm²", "face": "NiAl(110)", "about": "Part of a network of reactions for the thermal atomic layer deposition of NiAl on itself. The slab was cut from the crystal at rev-vdW-DF2's lattice (a = 2.881 Å), and is 6.2 Å thick, with its lowest 50% of atoms held and Al and Ni outermost. In rev-vdW-DF2 it had the lowest surface energy of 8 endings of 5 low-index faces that aren't polar, each in its smallest cell, at chemical potentials midway between those of the film's equilibria with its two neighbouring solids. In rev-vdW-DF2's tests of this slab with Cl, CO and an adatom, a finer k-mesh than the energies' moved an energy of adsorption by up to 0.02 eV (1.2%), a wider cell (where the site was the same) by 0.01 eV (1.1%), and more held layers by 0.04 eV (2.9%), where the percentages are of those energies' mean size.", "method": "Plane-wave PAW DFT in our DFT code. rev-vdW-DF2 made the structures and vibrations, from starts that learned potentials proposed, and r²SCAN+rVV10, optB88-vdW and RPBE are single points on those structures. optB88-vdW is close kin to rev-vdW-DF2, so their agreement shows little. RPBE has no dispersion, so it binds large fragments too weakly, to the slab and to each other. A star marks what is adsorbed. Energies are electronic, with no zero-point energy unless they say so. PET-MAD ran with D3 dispersion. The slab is Al32Ni32, with its lowest 32 atoms held, in a cell of 0.94 nm² by 25 Å, with a dipole correction. Its k-mesh is 2×2 shifted for structures and 3×3 for energies, which are extrapolated from a Gaussian smearing of 0.2 eV. Each energy had a search for lower electronic states. rev-vdW-DF2's also tested for a magnet, and the other methods have spin only where it found one. In a bond or a structure the slab's atoms are marked (s) and the layer's (l), and z is from the slab's highest atom under the layer alone. Atoms count as bonded within 1.22 times the sum of their covalent radii plus 0.1 Å, and hollows of different stacking aren't told apart. Wavenumbers are with the slab held still, so by the reduced mass the stretch of a bond to one of its atoms is too low, by up to about half where that atom is much the lighter. The layer is held still too, so the stretch of a heavy atom's bond to one of its light atoms can be several times too low. The layer's copies are spectators, and whatever the equation names is added to them. Every structure has that same count, which stay whole on the slab but are arranged anew, and its energy is taken against the layer alone, as its own search arranged it, which needn't be the lowest way. What is added can squeeze the spectators into the rest of a small cell, which can cost more than on a wide face at this coverage. Only a metal atom that is added, bare or in a complex, may bond to spectators, and not if one of its ligands is their like. Any other bond to one counts as another species, and so as another step. Whether such a layer would form, or last at a process's temperature, isn't tested here.", "the_layer_alone_in_rev-vdW-DF2": {"copies_by_their_bonds": {"C to 1 Ni (×3)": 2, "C to 1 Al; C to 1 Ni (×2)": 1}}, "known_errors": ["Against 9 binding energies of H, O and small molecules on Ru, Rh and Ir, derived from measurements, the mean absolute error was 0.33 eV (29% of the mean size) in rev-vdW-DF2, 0.49 (43%) in r²SCAN+rVV10, 0.33 (29%) in optB88-vdW and 0.29 (25%) in RPBE. In rev-vdW-DF2, all of them were too strong. RPBE's error is mostly that of NH₃ and two alkanes, which it binds too weakly or not at all. In rev-vdW-DF2, 7 differences between them of over 0.2 eV (0.61 on average) were 25% off, and 100% had the right sign. So rev-vdW-DF2 missed our pass mark (0.2 eV and 25%, with differences under 50% off and 85% right in sign). Trends between faces are barely tested. No measured case had a halogen, a precursor or a large ligand, or was on Mo or a compound.", "In all 26 whole reactions that were checked against tabulated enthalpies (of metal halides, carbonyls and RuO₄), all four methods put the way from the gaseous precursor to the film too far uphill, by a mean 1.6 to 1.9 eV a molecule (47% to 57% of the mean size). Their spread doesn't show this error, and how it's shared among the steps is unknown.", "That check is of clean faces. Among spectators only two values were checked, water's binding among O on Ru and CO's barrier to burning among O on Rh (with 0.44 of a layer, against the measured 0.5), and the mean absolute error was 0.18 eV (20% of the mean size) in rev-vdW-DF2, 0.33 (37%) in r²SCAN+rVV10, 0.18 (21%) in optB88-vdW and 0.27 (30%) in RPBE. These are too few for a pass.", "A lower arrangement may exist. A fragment that is no step's reactant has seldom had such a start.", "Of 161 random states and tops on covered faces, a search twice as long from another seed found one lower by over 0.1 eV for 29 (18%), by 1.12 eV at most, and only a higher one for 25. It found one for 1 of the 2 that had none.", "In 14 random cases with no spin in the narrower cells, VASP's r²SCAN+rVV10 gave the saddles' heights over their two ends within 0.008 eV of this program's on average (1.0% of their mean size), and 0.04 eV at worst."], "search": "The learned potential PET-MAD relaxed 56 starts, and then 32 changes to the lowest. The starts brought the free molecule down onto the layer or into a hole in it, or took its poses from the clean face, so a lower form may lie behind a barrier. Another learned potential relaxed the lowest again. DFT relaxed 5 of the proposed structures.", "reaction": "AlH(CH3)2(g) → AlH(CH3)2*", "its_energy_eV": {"covered": {"rev-vdW-DF2": -1.74, "r²SCAN+rVV10": -2.08, "optB88-vdW": -1.75, "RPBE": -0.45, "range": "1.63 eV, 108% of their mean size (0.34 eV without RPBE)", "signs": "agree"}, "clean": {"rev-vdW-DF2": -1.78, "r²SCAN+rVV10": -2.09, "optB88-vdW": -1.72, "RPBE": -1.06}}, "rise_from_the_clean_face_eV": {"rev-vdW-DF2": 0.04, "r²SCAN+rVV10": 0.0, "optB88-vdW": -0.02, "RPBE": 0.61, "range": "0.63 eV, 376% of their mean size (0.06 eV without RPBE)", "signs": "too near zero to tell"}, "entrance": "PET-MAD pressed the molecule through the layer onto the slab and lifted it off in several ways, and DFT relaxed only the highest point of the lowest one or two, with the height of its centre held and springs that keep its bonds from stretching far, which can raise it. A point whose layer then moved by over 0.8 Å is passed over, so the easiest way in may be lower. It lay 2.8 Å from the slab, and at -0.33 eV against the free molecule in rev-vdW-DF2. So no clear barrier over the gas was seen, but the potential may hide one further in.", "in_rev-vdW-DF2": {"bonded": "Al to 2 Al and 2 Ni; H to 1 Ni", "bonded_on_the_clean_face": "Al to 2 Al and 2 Ni; H to 1 Ni", "bonds_to_the_slab_Å": {"Al1–Ni(s)": [2.48, 2.57], "Al1–Al(s)": [2.98, 2.99], "H10–Ni(s)": [1.58]}, "own_bonds_Å": {"Al1–C2": 2.01, "Al1–C6": 2.02, "Al1–H10": 1.87}, "bader_charge_e": 0.11, "bader_charges_e": {"Al1": 2.09, "C2": -0.67, "C6": -0.67}, "work_function_eV": {"the_layer_alone": 3.77, "with_it": 4.06}, "wavenumbers_cm-1": "96 119 128 161 168 196 232 285 331 496 541 547 578 618 629 703 933 1148 1165 1393 1405 1416 1431 1524 2901 2903 2965 2971 2990 2992", "to_the_nearest_spectators_Å": ["H3–H(l) 1.90", "C6–H(l) 2.29", "Al1–H(l) 3.13"], "structure_Å": "Al1 0.00 0.00 1.93; C2 1.06 -1.25 3.10; H3 1.74 -1.97 2.63; H4 0.30 -1.84 3.65; H5 1.62 -0.68 3.86; C6 -1.42 0.57 3.24; H7 -2.34 1.06 2.91; H8 -1.72 -0.36 3.77; H9 -0.96 1.22 4.01; H10 0.98 1.52 1.46; Al(s) -1.54 1.44 -0.19; Al(s) 1.87 -0.97 -0.18; Ni(s) 0.91 1.30 -0.10; Ni(s) -0.64 -0.89 -0.30; H(l) 3.34 -0.98 2.35; H(l) -1.50 2.63 2.25; H(l) -2.31 -2.07 2.37"}, "run_times": ["a search for a fragment's layers with the learned potential PET-MAD (144 atoms): 3,710 s on 16 vCPUs (Intel Xeon).", "anneals by molecular dynamics, and relaxations with a learned potential, and not DFT (88 atoms): 107 s on one shared H100.", "relaxations with a learned potential, and not DFT, 2 runs (88 to 98 atoms): 1 s each on one shared H100.", "rev-vdW-DF2 relaxation of a slab in our DFT code, 10 runs (88 to 98 atoms): 68 to 391 s each on 16 vCPUs (AMD EPYC, Intel Xeon).", "rev-vdW-DF2 single point on a slab in our DFT code, with a search for lower electronic states, 6 runs (88 to 98 atoms): 22 to 309 s each on 16 vCPUs (AMD EPYC, Intel Xeon).", "a search for a fragment's poses with the learned potential PET-MAD (74 atoms): 594 s on 16 vCPUs (AMD EPYC).", "a search for a fragment's poses among spectators with the learned potential PET-MAD (98 atoms): 666 s on 16 vCPUs (AMD EPYC).", "r²SCAN+rVV10 single point on a slab in our DFT code, with a search for lower electronic states, 4 runs (88 to 98 atoms): 103 to 290 s each on 16 vCPUs (AMD EPYC, Intel Xeon).", "optB88-vdW single point on a slab in our DFT code, with a search for lower electronic states, 4 runs (88 to 98 atoms): 42 to 72 s each on 16 vCPUs (AMD EPYC, Intel Xeon).", "RPBE single point on a slab in our DFT code, with a search for lower electronic states, 4 runs (88 to 98 atoms): 24 to 82 s each on 16 vCPUs (AMD EPYC, Intel Xeon).", "rev-vdW-DF2 force constants of an adsorbate by finite differences in our DFT code, 2 runs (98 atoms): 483 to 1,404 s each on 16 vCPUs (AMD EPYC, Intel Xeon).", "rev-vdW-DF2 relaxation with a molecule's height held in our DFT code, with the learned potential PET-MAD choosing the steps, 2 runs (98 atoms): 68 to 179 s each on 16 vCPUs (AMD EPYC, Intel Xeon)."]}